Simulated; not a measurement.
{"fragment": "CH3O", "formula": "CH3O", "face": "Mo(111)", "about": "Part of a network of reactions for the thermal atomic layer deposition of Mo on itself. The slab was cut from the crystal at rev-vdW-DF2's lattice (a = 3.149 Å), and is 9.7 Å thick, with its lowest 50% of atoms held. In rev-vdW-DF2 its surface energy is 8% above that of the lowest face that was tried, (110). In rev-vdW-DF2's tests of this slab with Cl, CO and an adatom, a finer k-mesh than the energies' moved an energy of adsorption by up to 0.03 eV (1.5%), a wider cell (where the site was the same) by 0.010 eV (0.6%), and more held layers by 0.06 eV (3.7%), where the percentages are of those energies' mean size.", "method": "Plane-wave PAW DFT. rev-vdW-DF2 made the structures and vibrations, from starts that learned potentials proposed, and r²SCAN+rVV10, optB88-vdW and RPBE are single points on those structures. optB88-vdW is close kin to rev-vdW-DF2, so their agreement shows little, and RPBE has no dispersion, so it binds large fragments too weakly. A star marks what is adsorbed. Each fragment is alone in its cell on a clean face, where a film that grows is crowded and rough. Energies are electronic, with no zero-point energy unless they say so. The slab is Mo84, with its lowest 42 atoms held, in a cell of 1.20 nm² by 27.5 Å, with a dipole correction. Its k-mesh is 2×2 shifted for structures and 3×3 shifted for energies, which are extrapolated from a Gaussian smearing of 0.2 eV. Each energy had a search for lower electronic states. rev-vdW-DF2's also tested for a magnet, and the other methods have spin only where it found one. Free molecules and solids were relaxed in rev-vdW-DF2 too, in cells and meshes of their own, and each method has one cutoff for them and the slab. Atoms count as bonded within 1.22 times the sum of their covalent radii plus 0.1 Å, and hollows of different stacking aren't told apart. Wavenumbers are with the slab held still, so by the reduced mass the stretch of a bond to one of its atoms is too low, by up to about half where that atom is much the lighter.", "search": "The learned potential PET-MAD relaxed 40 starts, which were made by docking it at random sites. It then tried 16 changes to the lowest. Another learned potential relaxed 96 more starts. DFT relaxed 5 of the proposed structures.", "known_errors": ["Against 9 binding energies of H, O and small molecules on Ru, Rh and Ir, derived from measurements, the mean absolute error was 0.33 eV (29% of the mean size) in rev-vdW-DF2, 0.49 (43%) in r²SCAN+rVV10, 0.33 (29%) in optB88-vdW and 0.29 (25%) in RPBE. In rev-vdW-DF2, all of them were too strong. RPBE's error is mostly that of NH₃ and two alkanes, which it binds too weakly or not at all. In rev-vdW-DF2, 7 differences between them of over 0.2 eV (0.61 on average) were 25% off, and 100% had the right sign. So rev-vdW-DF2 missed our pass mark (0.2 eV and 25%, with differences under 50% off and 85% right in sign). Trends between faces are barely tested. No measured case had a halogen, a precursor or a large ligand, or was on Mo or a compound.", "A random 75 early fragments were searched again, about three times as hard and from another seed. In rev-vdW-DF2 that found a state over 0.1 eV lower (3% of a mean formation energy) in 6 of them, by at most 0.8 eV. The larger ones among them had had about 50 to 65 starts on PET-MAD, where later ones have 112."], "first_starts_that_became_something_else_on_PET-MAD": {"CO* + 3 H*": 2}, "formation_energy_eV": {"reaction": "CH4(g) + H2O(g) → CH3O* + 1.5 H2(g)", "rev-vdW-DF2": -0.29, "r²SCAN+rVV10": -0.33, "optB88-vdW": -0.39, "RPBE": 0.44, "range": "0.83 eV, 229% of their mean size (0.10 eV without RPBE)", "signs": "differ, but only by RPBE's"}, "in_rev-vdW-DF2": {"bonded": "O to 2 Mo", "bonds_to_the_slab_Å": {"O5–Mo(s)": [2.1, 2.13]}, "own_bonds_Å": {"C1–H2": 1.1, "C1–H3": 1.11, "C1–H4": 1.1, "C1–O5": 1.42}, "bader_charge_e": -0.64, "bader_charges_e": {"C1": 0.48, "H2": 0.02, "H3": -0.02, "H4": 0.01, "O5": -1.13}, "work_function_eV": {"clean": 4.27, "with_it": 3.98}, "d_band_centre_of_the_bonded_atoms_when_clean_eV": -0.15, "largest_move_of_a_slab_atom_Å": 0.1, "wavenumbers_cm-1": "71 98 122 183 316 349 1008 1111 1133 1401 1419 1431 2803 2930 2972", "poses_and_their_eV_above_it_on_the_structures_mesh": [["O to 2 Mo", 0.0], ["O to 1 Mo", 0.12], ["O to 3 Mo", 0.15]], "structure_Å": "C1 0.00 0.00 2.42; H2 0.56 0.57 3.18; H3 -0.87 0.62 2.10; H4 -0.36 -0.94 2.86; O5 0.85 -0.29 1.31; Mo(s) 0.27 -0.97 -0.63; Mo(s) 1.94 0.99 0.06"}, "run_times": ["a search for a fragment's poses with the learned potential PET-MAD (89 atoms): 257 s on 16 vCPUs (Intel Xeon).", "relaxations with a learned potential, and not DFT (89 atoms): 17 s on one shared H100.", "rev-vdW-DF2 relaxation of a slab, 6 runs (84 to 89 atoms): 71 to 318 s each on 16 vCPUs (AMD EPYC, Intel Xeon).", "rev-vdW-DF2 single point on a slab, with a search for lower electronic states, 3 runs (84 to 89 atoms): 73 to 1,902 s each on 16 vCPUs (AMD EPYC, Intel Xeon).", "r²SCAN+rVV10 single point on a slab, with a search for lower electronic states, 2 runs (84 to 89 atoms): 220 to 534 s each on 16 vCPUs (AMD EPYC, Intel Xeon).", "optB88-vdW single point on a slab, with a search for lower electronic states, 2 runs (84 to 89 atoms): 70 to 135 s each on 16 vCPUs (AMD EPYC).", "RPBE single point on a slab, with a search for lower electronic states, 2 runs (84 to 89 atoms): 80 to 163 s each on 16 vCPUs (AMD EPYC, Intel Xeon).", "rev-vdW-DF2 force constants of an adsorbate by finite differences in the DFT code (89 atoms): 1,006 s on 16 vCPUs (Intel Xeon)."]}